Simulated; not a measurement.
{"formula": "Na2BeO2", "space_group": "P2_1/c", "property": "Bader charges", "method": {"name": "r²SCAN, with Bader's analysis of the density", "program": "our DFT code", "known_error": "In our tests on over 100 crystals, our DFT code's and VASP's mean charges of an element differed by 0.01 e in the median, and by about 0.3 e at most, in perchlorates, where our DFT code's match a calculation with all the electrons."}, "notes": ["A Bader charge is not an oxidation state: in a salt it's usually smaller, and in an alloy it also counts how the atoms share the space.", "Our own script averages the atoms' charges, and gives any maximum of the density on a bond between two like atoms of a non-metal or metalloid to those atoms.", "The remaining notes are on the crystal's structure and ground state.", "A measured crystal that otherwise matches it is reported with a distortion to a lower symmetry, which the calculated one lacks.", "The gap in r²SCAN is typically 20 to 30% too narrow, by our tests."], "caution": "The crystal's structure or ground state is in some doubt; see the notes after the results.", "structure": {"cell": {"a": 7.84, "b": 5.279, "c": 12.785, "beta": 118.4}, "sites": [["Na", "4e", 0.0729, 0.0516, 0.1257], ["Na", "4e", 0.1757, 0.5564, 0.2652], ["Na", "4e", 0.3539, 0.6689, 0.5343], ["Na", "4e", 0.4193, 0.1187, 0.6674], ["Be", "4e", 0.0896, 0.0428, 0.4609], ["Be", "4e", 0.2604, 0.1181, 0.3771], ["O", "4e", 0.1266, 0.6153, 0.8584], ["O", "4e", 0.1315, 0.6321, 0.0771], ["O", "4e", 0.2455, 0.2245, 0.977], ["O", "4e", 0.3623, 0.1916, 0.3062]], "relaxed_in": "r²SCAN", "starting_structure": "a measured one from the Crystallography Open Database"}, "values": {"mean_charges_e": {"Na": 0.86, "Be": 1.73, "O": -1.72}, "mean_basin_volumes_Å3": {"Na": 8.9, "Be": 1.5, "O": 19.4}}, "ground_state": {"method": "r²SCAN", "program": "our DFT code", "energy_above_hull_meV_per_atom": 0, "magnetic_order": "none"}, "notes_on_the_results": {"notes": ["The remaining notes are on the crystal's structure and ground state.", "The crystal's relaxation began in space group P2_1 with 40 atoms in the primitive cell, and ended within 0.03 Å of the higher symmetry of space group P2_1/c.", "Only estimates put some other structures of this formula higher, so one may still be lower. They rest partly on a stored DFT result in our DFT code's r²SCAN+rVV10, shifted by a fit to the scale of our DFT code's r²SCAN, and partly on a structure that a learned potential relaxed, and DFT didn't."]}, "run_times": {"this_property": ["Our DFT code, r²SCAN single point with Bader charges (40 atoms, 80 k-points): 29 s on 16 vCPUs (AMD EPYC)."]}}